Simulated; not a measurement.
{"step": "BNB* → BN* + B*", "face": "Ru(10-15)", "about": "Part of a survey of atoms and small clusters of C, B, Si and P, some with N or O, which a precursor or co-reactant might leave in the thermal atomic layer deposition of Ru on itself. The slab was cut from the crystal at rev-vdW-DF2's lattice (a = 2.711, c = 4.276 Å), and is 7.2 Å thick, with its lowest 50% of atoms held. It has narrow (0001) terraces, between steps of both close-packed sorts. In rev-vdW-DF2's tests of this slab with Cl, CO and an adatom, a finer k-mesh than the energies' moved an energy of adsorption by up to 0.01 eV (0.6%), a wider cell (where the site was the same) by 0.01 eV (0.6%), and more held layers by 0.13 eV (7.0%), where the percentages are of those energies' mean size.", "method": "Plane-wave PAW DFT in our DFT code. rev-vdW-DF2 made the structures and vibrations, from starts that learned potentials proposed, and r²SCAN+rVV10, optB88-vdW and RPBE are single points on those structures. optB88-vdW is close kin to rev-vdW-DF2, so their agreement shows little, and RPBE has no dispersion, so it binds large fragments too weakly. A star marks what is adsorbed. Each fragment is alone in its cell on a clean face, where a film that grows is crowded and rough. Energies are electronic, with no zero-point energy unless they say so. The slab is Ru80, with its lowest 40 atoms held, in a cell of 1.35 nm² by 22.5 Å, with a dipole correction. Its k-mesh is 2×2 shifted for structures and 3×3 for energies, which are extrapolated from a Gaussian smearing of 0.2 eV. Each energy had a search for lower electronic states. rev-vdW-DF2's also tested for a magnet, and the other methods have spin only where it found one. Wavenumbers are with the slab held still, so by the reduced mass the stretch of a bond to one of its atoms is too low, by up to about half where that atom is much the lighter. Reactants and products are each at their lowest found, and apart, from runs that aren't among those timed here. Atoms count as bonded within 1.22 times the sum of their covalent radii plus 0.1 Å, and hollows of different stacking aren't told apart.", "search": "The learned potential PET-MAD began 18 scans and 40 guesses with the bonds half made, and refined the lowest, which it also tried at 24 other places. Another learned potential climbed from 32 copies of the lowest tops. DFT tried 4 of the lowest paths, and a lower one may exist. Moves between sites and conformers are taken to be faster than the step. One calculator jumped between all these structures, which is the likely cause of any warning on its trajectory's energy.", "known_errors": ["Against 15 barriers of small molecules on Ru, Rh, Ir and NiAl, derived from measurements (three are those of functionals that match molecular beams, one of them RPBE), the mean absolute error was 0.41 eV (46% of the mean size) in rev-vdW-DF2, 0.50 (55%) in r²SCAN+rVV10, 0.35 (39%) in optB88-vdW and 0.16 (18%) in RPBE. On average rev-vdW-DF2 put the 7 from the gas 0.56 eV (77%) too low, the 5 splittings on the surface 0.29 eV (31%) too low and the 3 recombinations 0.28 eV (22%) too high. In rev-vdW-DF2, 29 differences between them of over 0.2 eV (0.87 on average) were 58% off, and 86% had the right sign. So rev-vdW-DF2 missed our pass mark (0.2 eV and 25%, with differences under 50% off and 85% right in sign). RPBE met it. Trends between faces are barely tested. No measured case had a halogen, a precursor or a large ligand, or was on Mo or a silicide.", "No measured case had B, Si, P, a bare cluster or a C–C scission, and the error in an energy of formation grows with each atom.", "A random 162 steps were searched again on PET-MAD alone, about three times as hard and from another seed. In rev-vdW-DF2 its top was over 0.1 eV lower (about 14% of a typical barrier) in 24, and that much higher in 11. Only 10 of the lower ones were converged saddles that lead to the products, and those were at most 0.5 eV lower.", "As a test of the program alone, VASP made r²SCAN+rVV10 single points on the same structures for 1099 steps of smaller fragments without spin. Its barriers differed from our DFT code's by a mean 0.004 eV (0.6% of their mean size), and by at most 0.03."], "outcome": "The top is a saddle that was converged on DFT's forces, with a negative curvature along its mode. DFT relaxations from its two sides gave the structures before and after it. Those could stop at 0.05 eV/Å, so either may be a shelf and no true minimum.", "top_above_the_reactants_eV": {"rev-vdW-DF2": 1.2, "r²SCAN+rVV10": 1.26, "optB88-vdW": 1.19, "RPBE": 1.21, "range": "0.07 eV, 6% of their mean size (0.07 eV without RPBE)"}, "reaction_energy_eV": {"rev-vdW-DF2": -0.2, "r²SCAN+rVV10": -0.22, "optB88-vdW": -0.24, "RPBE": -0.25, "range": "0.05 eV, 22% of their mean size (0.04 eV without RPBE)", "signs": "agree"}, "rates": {"about": "By transition-state theory, at kT/h over the highest in free energy of the top and the two sides, with no tunnelling, diffusion or count of equivalent paths. Where two fragments meet, a constant is per site, and is to be multiplied by both coverages. The adsorbate's atoms vibrate harmonically on a rigid slab, with imaginary modes and those under 50 cm⁻¹ raised to that, which understates the entropy of what is loosely bound.", "°C": [200, 300, 400], "forward": {"rev-vdW-DF2_zero_point_change_to_the_top_eV": -0.05, "rev-vdW-DF2_prefactor_over_the_top_at_300_°C_per_s": "8.8e+12", "log10_rate_constant_per_s": {"rev-vdW-DF2": [0.6, 2.8, 4.3], "r²SCAN+rVV10": [0.0, 2.3, 3.9], "optB88-vdW": [0.7, 2.9, 4.4], "RPBE": [0.5, 2.7, 4.3], "range": [0.7, 0.6, 0.5], "range_without_RPBE": [0.7, 0.6, 0.5]}}, "backward": {"rev-vdW-DF2_zero_point_change_to_the_top_eV": -0.02, "rev-vdW-DF2_prefactor_over_the_top_at_300_°C_per_s": "6.9e+12", "log10_rate_constant_per_s": {"rev-vdW-DF2": [-1.9, 0.7, 2.5], "r²SCAN+rVV10": [-2.7, 0.1, 2.0], "optB88-vdW": [-2.1, 0.5, 2.4], "RPBE": [-2.5, 0.2, 2.1], "range": [0.8, 0.6, 0.5], "range_without_RPBE": [0.8, 0.6, 0.5]}}}, "in_rev-vdW-DF2": {"apart": {"BNB*": "B to 4 Ru (×2); N to 2 Ru", "B*": "B to 4 Ru", "BN*": "B to 3 Ru; N to 2 Ru"}, "along_the_path": {"before": {"eV_against_the_top_on_the_structures_mesh": -1.21, "parting_B1–N2_Å": 1.44, "bonded": "B to 4 Ru (×2); N to 2 Ru"}, "top": {"eV_against_the_top_on_the_structures_mesh": 0.0, "parting_B1–N2_Å": 2.1, "bonded": "B to 4 Ru; N to 2 Ru; B to 3 Ru"}, "after": {"eV_against_the_top_on_the_structures_mesh": -1.17, "parting_B1–N2_Å": 3.06, "bonded": "B to 5 Ru; N to 2 Ru; B to 3 Ru"}}, "at_the_top": {"bonds_to_the_slab_Å": {"B1–Ru(s)": [2.09, 2.1, 2.11, 2.2], "N2–Ru(s)": [1.99, 2.32], "B3–Ru(s)": [2.14, 2.16, 2.22]}, "own_bonds_Å": {"N2–B3": 1.39}, "bader_charge_e": -0.57, "bader_charges_e": {"B1": 0.06, "N2": -1.42, "B3": 0.79}, "work_function_eV": {"clean": 4.87, "with_it": 5.01}, "d_band_centre_of_the_bonded_atoms_when_clean_eV": -1.46, "largest_move_of_a_slab_atom_Å": 0.12, "wavenumbers_cm-1": "351i 244 304 332 430 450 492 500 1142", "structure_Å": "B1 0.00 0.00 -0.04; N2 0.10 -1.96 0.71; B3 -0.70 -2.96 0.17; Ru(s) -0.55 -1.47 -1.46; Ru(s) -0.88 1.26 -1.47; Ru(s) 1.79 -1.27 -0.08; Ru(s) 1.43 1.51 -0.09; Ru(s) -0.26 -4.22 -1.50; Ru(s) -2.69 -3.08 -0.66"}}, "run_times": ["a search for a fragment's poses with the learned potential PET-MAD (83 atoms): 688 s on 16 vCPUs (Intel Xeon).", "a search for a step's saddles with the learned potential PET-MAD (83 atoms): 493 s on 16 vCPUs (Intel Xeon).", "rev-vdW-DF2 search for a saddle and its ends in our DFT code, with the learned potential PET-MAD choosing the steps, 2 runs (83 atoms): 594 to 1,274 s each on 16 vCPUs (AMD EPYC).", "rev-vdW-DF2 relaxation of a slab in our DFT code (80 atoms): 45 s on 16 vCPUs (AMD EPYC).", "rev-vdW-DF2 single point on a slab in our DFT code, with a search for lower electronic states, 3 runs (80 to 83 atoms): 29 to 407 s each on 16 vCPUs (AMD EPYC).", "r²SCAN+rVV10 single point on a slab in our DFT code, with a search for lower electronic states, 2 runs (80 to 83 atoms): 156 to 461 s each on 16 vCPUs (AMD EPYC, Intel Xeon).", "optB88-vdW single point on a slab in our DFT code, with a search for lower electronic states, 2 runs (80 to 83 atoms): 54 to 55 s each on 16 vCPUs (AMD EPYC).", "RPBE single point on a slab in our DFT code, with a search for lower electronic states, 2 runs (80 to 83 atoms): 37 to 161 s each on 16 vCPUs (AMD EPYC, Intel Xeon).", "searches for saddles and their ends with a learned potential, and not DFT (83 atoms): 17 s on one shared H100.", "rev-vdW-DF2 force constants of an adsorbate by finite differences in our DFT code (83 atoms): 608 s on 16 vCPUs (Intel Xeon)."]}